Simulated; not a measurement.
{"material": "amorphous Ni₅₇Zn₄₃", "nominal_atomic_percent": {"Ni": 57.0, "Zn": 43.0}, "how_its_cells_were_made": "The learned potential PET-MAD-S 1.6 cooled 6 melts of about 100 atoms (starting temperature 1300 to 1400 K) at 31 to 96 K/ps, with its pressure corrected to DFT's, to 45% of their starting temperature, and then to 300 K in a few ps. VASP, in r²SCAN at one k-point, without spin, then relaxed each glass's atoms and volume at 0 K. So fast a quench leaves more disorder than a real glass has, and the composition may really crystallise or unmix.", "remarks": ["Some of these results are doubtful; see the notes after them."], "cells": 5, "density": {"method": "The volume that VASP's r²SCAN gave after the learned potential's quench.", "known_error": "Against 31 measured amorphous metals it was 3% high on average, and its root-mean-square error in a change was 9%.", "g_per_cm3": 8.62}, "resistivity": {"method": "Calculated by the Kubo–Greenwood formula, in r²SCAN without spin, by our plane-wave PAW DFT code, at 500 eV on a shifted 3×3×3 mesh. The formula's delta function is broadened to a half-width of 0.1 eV at 1/e of its height. The cells' conductivities are averaged over the axes and then over the cells. The structure is VASP's relaxed one, with no thermal motion, so the temperature enters only by the Fermi function. Spin–orbit coupling, localisation beyond the cell, and a real sample's impurities, voids and surfaces are left out.", "known_error": "It narrowly missed our bar on 93 measured amorphous metals with under 40% of Mn, Fe and Co. It was about 10% low on average, and the root-mean-square error of the logarithm was 26% (32% among films), against 53% for one constant. By a split made afterwards, the 71 that are based on transition metals give 21% against 28%, with 83% of clearly different pairs in the right order, where our bar is 85%. All ten that measure over 300 µΩ cm came out at 0.4 to 0.7 of that. Only one of the 93 held nitrogen, and none was a boride or phosphide of an early transition metal.", "numerical_tests": "In tests on other cells, a 4×4×4 mesh moved seven resistivities by −2 to +7%. In PBEsol, 200 atoms moved three glasses' by about 1%, and raised a better conductor's by 19%. Our own sum on VASP's matrix elements agreed within 3% in three cells, in r²SCAN and PBEsol.", "cautions": ["Some of these results are doubtful; see the notes after them."], "at_300_k_microohm_cm": 76.0, "its_standard_error_over_the_cells": 2.0, "by_cell_microohm_cm": {"1": 74.1, "2": 74.7, "3": 71.3, "4": 79.1, "5": 81.6}, "at_other_broadenings_microohm_cm": {"0.05 eV": 72.2, "0.2 eV": 89.0, "0.4 eV": 114.0}, "notes_on_the_results": {"cautions": ["In cells 2, 3, 4 and 5, Bragg reflections are stronger than in most of our glasses, and such partial order can lower the resistivity.", "In cells 1, 2, 3 and 5, the program found no broadening at which the conductivity is level at 300 K.", "Among the 16 checked alloys that were calculated at under 100 µΩ cm, one constant did nearly as well as this method (27% against 24%), and so good a conductor can need a larger cell."]}}, "thermal_conductivity": {"method": "The electrons' part is from the same Kubo–Greenwood sums, in r²SCAN without spin, by our plane-wave PAW DFT code. The vibrations' part is by the harmonic theory of Allen and Feldman, in r²SCAN without spin, by our plane-wave PAW DFT code. That relaxed the atoms of cells 1 and 2 again, and found the force constants by perturbation theory, at 500 eV and Γ with the levels smeared by 0.2 eV. They were interpolated to 4×4×4 wavevectors, and the theory's delta function was given a standard deviation of 0.57 meV. The structure is frozen at every temperature. Anharmonicity and the long free paths of sound waves are left out.", "known_error": "It failed our check on 17 totals from laboratories, with a root-mean-square error of the logarithm of 44%, against 42% for a guess from one resistivity for all. Without one paper's three Fe–Sn films, whose values are indirect, those are 27 and 39%. By a split made afterwards, the seven non-magnetic ones, all bulk glasses of Zr or Pd, give 9 and 15%, but are too few to judge by. The electrons' part has the resistivity's error. In five non-magnetic glasses the vibrations' part was 0.4 to 0.8 of what the measured total leaves after the Wiedemann–Franz law. Only room temperature was compared.", "total_at_300_k_w_per_m_k": 10.2, "electrons_part_at_300_k_w_per_m_k": 9.35, "their_lorenz_number_v2_per_k2": 2.37e-08, "vibrations_part_at_300_k_w_per_m_k": 0.89, "total_by_temperature_w_per_m_k": {"100 K": 3.87, "150 K": 5.59, "200 K": 7.2, "250 K": 8.74, "300 K": 10.2, "400 K": 13.2, "500 K": 16.0, "600 K": 18.8}}, "thermopower": {"method": "The same Kubo–Greenwood sums, in r²SCAN without spin, by our plane-wave PAW DFT code.", "known_error": "It isn't converged in the mesh or the broadening, and halving or doubling that flipped its sign in about a third of 270 alloys. In three papers' nine glasses, eight of them based on Ca or Ga, its sign was right, and its root-mean-square error was 4 µV/K, against 6 for guessing zero. It didn't follow their changes with composition.", "at_300_k_microvolt_per_k": -11.1, "its_standard_error_over_the_cells": 2.0, "at_other_broadenings_microvolt_per_k": {"0.05 eV": -12.2, "0.2 eV": -8.4}}, "density_of_states": {"method": "Our sums over the same levels, in r²SCAN without spin, by our plane-wave PAW DFT code, each broadened by exp(−x²/s²) with s = 0.15 eV, and counting both spins.", "known_error": "It wasn't checked against measurements. A measured Sommerfeld coefficient is larger than the bare one, by the electrons' coupling to vibrations and spins.", "at_the_fermi_level_per_ev_and_atom": 0.69, "bare_sommerfeld_coefficient_mj_per_k2_and_mole_of_atoms": 1.6, "by_depth_below_the_fermi_level_per_ev_and_atom": {"0.5 eV": 1.69, "1 eV": 2.08, "1.5 eV": 1.62, "2 eV": 1.79, "2.5 eV": 1.64, "3 eV": 1.09, "3.5 eV": 0.69, "4 eV": 0.46, "4.5 eV": 0.29, "5 eV": 0.26, "5.5 eV": 0.21, "6 eV": 0.22, "6.5 eV": 0.24, "7 eV": 2.62, "7.5 eV": 3.74, "8 eV": 2.25}}, "thermodynamics": {"method": "Our harmonic sums over the modes of cells 1 and 2, in r²SCAN without spin, by our plane-wave PAW DFT code, at constant volume and with no part for electrons or spins.", "known_error": "They weren't checked against measurements. They leave out anharmonicity, expansion, the glass transition and the configurational entropy.", "heat_capacity_j_per_g_k": {"100 K": 0.248, "150 K": 0.317, "200 K": 0.351, "250 K": 0.369, "300 K": 0.379, "400 K": 0.39, "500 K": 0.395, "600 K": 0.398}, "vibrational_entropy_at_300_k_j_per_k_and_mole_of_atoms": 33.1, "zero_point_energy_mev_per_atom": 32.3}, "notes_on_the_results": {"remarks": ["5 of the 6 melts showed Bragg peaks at first, and ended amorphous only when cooled again, faster.", "1 of the 6 melts ended with crystallites or stacked layers, and is left out."]}, "run_times": ["r²SCAN ground state and Kubo–Greenwood sums in our DFT code, 5 runs (100 atoms): 191 to 233 s each on 16 vCPUs (AMD EPYC).", "r²SCAN relaxation, perturbation theory and Allen–Feldman sums in our DFT code, 2 runs (100 atoms): 731 to 814 s each on 16 vCPUs (AMD EPYC)."]}